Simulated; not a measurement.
{"formula": "BaAgInTe3", "space_group": "P2_1/m", "property": "Bader charges", "method": {"name": "r²SCAN+rVV10, with Bader's analysis of the density", "program": "our DFT code", "known_error": "In our tests on over 100 crystals, our DFT code's and VASP's mean charges of an element differed by 0.01 e in the median, and by about 0.3 e at most, in perchlorates, where our DFT code's match a calculation with all the electrons."}, "notes": ["Sites are numbered by element in the order of the structure's list, and are given only where an element's atoms differ by 0.05 e or more.", "A Bader charge is not an oxidation state: in a salt it's usually smaller, and in an alloy it also counts how the atoms share the space.", "Our own script averages the atoms' charges, and gives any maximum of the density on a bond between two like atoms of a non-metal or metalloid to those atoms.", "The values leave out spin–orbit coupling.", "The remaining notes are on the crystal's structure and ground state.", "r²SCAN+rVV10 puts Cu's and Ag's filled d levels too high, so such a compound's gap is typically 0.6 to 1.1 eV too narrow, and can close."], "structure": {"cell": {"a": 9.03, "b": 4.52, "c": 9.804, "beta": 104.17}, "sites": [["Ag", "2e", 0.0662, 0.25, 0.078], ["Ba", "2e", 0.1908, 0.25, 0.7563], ["In", "2e", 0.6711, 0.25, 0.6454], ["Te", "2e", 0.1101, 0.25, 0.375], ["Te", "2e", 0.5578, 0.25, 0.3447], ["Te", "2e", 0.7441, 0.25, 0.9549]], "relaxed_in": "r²SCAN+rVV10", "starting_structure": "a calculated one from the Open Quantum Materials Database"}, "values": {"mean_charges_e": {"Ag": 0.05, "Ba": 1.4, "In": 0.97, "Te": -0.81}, "charges_of_unlike_sites_e": {"Te1": -0.9, "Te2": -0.84, "Te3": -0.67}, "mean_basin_volumes_Å3": {"Ag": 20.6, "Ba": 28.6, "In": 19.8, "Te": 41.7}}, "ground_state": {"method": "r²SCAN+rVV10", "program": "our DFT code", "energy_above_hull_meV_per_atom": 63, "magnetic_order": "none"}, "run_times": {"this_property": ["Our DFT code, r²SCAN+rVV10 single point with Bader charges (12 atoms, 100 k-points): 26 s on 16 vCPUs (AMD EPYC)."]}}